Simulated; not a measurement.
{"formula": "Sb2Te3", "space_group": "R-3m", "property": "a dopant's or impurity's charge states, levels and formation energy", "of": {"defect": "In on Sb's site"}, "series": ["Guests on Sb's site in Sb2Te3 (R-3m)", "In on Sb's site in different crystals"], "results": {"r²SCAN+rVV10": {"method": {"name": "r²SCAN+rVV10 supercell at one k-point, searched from several starting structures in PBEsol, corrected for its size, and set against HSE06's band edges, with the energies of the states that are stable or nearly so from a larger supercell of 95 atoms at four k-points", "program": "VASP 6.6.1 for the supercells and the alignment of the band edges, and our DFT code for the host's permittivities, gap in HSE06 and competing phases, with our own scripts for the search, the relaxations and the size correction", "known_error": "As it's run here, against 16 measured levels of s and p elements on a site (12 in Si or Ge), this method was 0.09 eV off on average, or 7% of the gap (34% at worst), where guessing mid-gap is 31% off. That passed our mark. It gave no value for 2 more. For impurities of all sorts it missed our pass mark in Ge, since it lacked over a fifth of the levels and it often mistook the change from one guest to another: 29 levels were 24% of the gap off on average, and mostly too high. The tests of the method as it's run here weren't blind: the calculation, and our rules for which values count, were refined after results on those cases had been seen, though nothing was fitted to them. Formation energies were checked only for 8 interstitial 3d metals in Si, and were 0.43 eV (16%) from measured ones on average, and mostly too low.", "formation_energies": "They are VASP's, all lowered by 0.01 eV, which is our DFT code's difference from it on single points at a charge of 0, each with its own elements. That is because VASP's PAW files here are lighter."}, "values": {"host_band_gap_in_HSE06_eV": 0.43, "stable_charges": [0], "further_charges_may_be_stable": true, "transition_levels": [], "formation_energy_with_fermi_level_at_valence_band_top_eV": {"0": 0.11}, "formation_energy_with_fermi_level_in_mid_gap_eV": 0.11, "growth_for_these_energies": {"favours_the_defect": "most", "chemical_potentials_from_elements_at_0_K_eV": {"In": -0.72, "Sb": 0.0}, "in_equilibrium_with": ["solid In₂Te₃ from our own calculations"]}}, "bader_charges": {"method": "Bader's partition of r²SCAN+rVV10's density in our DFT code, on VASP's structures and spins, in units of e. They are usually much smaller than formal charges.", "by_the_cell's_charge": {"0": {"guest": 0.83, "atom_that_it_replaces": 0.59, "nearest_neighbours": [{"element": "Te", "count": 6, "mean_charge": -0.47, "in_the_perfect_crystal": -0.42}]}}}, "second_code": {"method": "Our DFT code repeated the stable states in r²SCAN+rVV10 as single points on VASP's structures and spins, with its own PAW files and its own energies of the elements. It then searched each for a lower electronic state, with the spin free and the atoms held. The structures, the band edges, any change in a larger supercell and any hydrogen-like estimate are taken from the first calculation, so those aren't checked.", "formation_energy_from_the_elements_in_mid_gap": {"VASP_eV": -0.59, "dft_eV": -0.61, "difference_as_percent": -2.2}, "search_by_charge": {"0": "It found no state more than 0.05 eV lower."}}}, "HSE06": {"method": {"name": "HSE06 supercell at one k-point, with the atoms relaxed from where r²SCAN+rVV10 left them after a search in PBEsol, and corrected for its size, with r²SCAN+rVV10's changes of energy in a larger supercell of 95 atoms at four k-points", "program": "Our DFT code, after the semilocal runs in VASP 6.6.1, with our own scripts for the search, the relaxations and the size correction", "known_error": "As it's run here, against 18 measured levels of s and p elements on a site (13 in Si or Ge), this method was 0.08 eV off on average, or 9% of the gap (36% at worst), and mostly too high, where guessing mid-gap is 32% off. That passed our mark. For impurities of all sorts it missed our pass mark in Ge, since it lacked over a fifth of the levels and it often mistook the change from one guest to another: 30 levels were 24% of the gap off on average, and mostly too high. The tests of the method as it's run here weren't blind: the calculation, and our rules for which values count, were refined after results on those cases had been seen, though nothing was fitted to them."}, "values": {"host_band_gap_eV": 0.47, "stable_charges": null, "transition_levels": [{"charges": "0/-2", "above_valence_band_eV": null, "below_conduction_band_eV": null}]}}, "DD-RSH-CAM": {"method": {"name": "DD-RSH-CAM supercell at one k-point, with the atoms relaxed from where r²SCAN+rVV10 left them after a search in PBEsol, and corrected for its size, with r²SCAN+rVV10's changes of energy in a larger supercell of 95 atoms at four k-points", "program": "Our DFT code, after the semilocal runs in VASP 6.6.1, with our own scripts for the search, the relaxations and the size correction", "known_error": "As it's run here, against 16 measured levels of s and p elements on a site (13 in Si or Ge), this method was 0.10 eV off on average, or 10% of the gap (42% at worst), and mostly too high, where guessing mid-gap is 31% off. That passed our mark. It gave no value for 2 more. For impurities of all sorts it missed our pass mark in Ge, since it lacked over a fifth of the levels and it often mistook the change from one guest to another: 30 levels were 23% of the gap off on average, and mostly too high. The tests of the method as it's run here weren't blind: the calculation, and our rules for which values count, were refined after results on those cases had been seen, though nothing was fitted to them."}, "values": {"host_band_gap_eV": 0.28, "stable_charges": [0], "further_charges_may_be_stable": true, "transition_levels": []}}}, "agreement": "The functionals r²SCAN+rVV10 and DD-RSH-CAM agree that this defect stays neutral, with no donor or acceptor level. Further charges may be stable in each. The defect has no settled list of charges in HSE06. No level has a value in two of them. Levels that aren't settled in HSE06 are left out of this comparison, and may differ more. These results aren't independent: the hybrids start from r²SCAN+rVV10's structures and spins, or from each other's, and try no other charge, and r²SCAN+rVV10 takes HSE06's band edges.", "formation_energy_from_the_elements_in_mid_gap": {"about": "The guest comes from its element at 0 K, and any atom that it replaces returns to its own, so no compound limits their chemical potentials. The Fermi level is in the middle of HSE06's gap, and each method has its own lowest charge there. The elements have r²SCAN's structures and magnetic orders in each method, but for weak moments and moves worth under 0.05 eV, and any change that r²SCAN found in a larger supercell is added in each. Unless it's noted otherwise, the r²SCAN and rev-vdW-DF2 values are VASP's, shifted by our DFT code's difference from it on single points in r²SCAN. The HSE06 value comes from the same code and supercells as its levels, with no dispersion forces. The rev-vdW-DF2 value comes from single points in VASP on r²SCAN's structures and spins, at each charge within 0.5 eV of the lowest in r²SCAN. HSE06's and rev-vdW-DF2's formation energies haven't been checked against measurements.", "r²SCAN+rVV10": {"program": "VASP, shifted towards our DFT code", "charge": 0, "energy_eV": -0.61}, "HSE06": {"no_value": "It isn't settled in this method."}, "rev-vdW-DF2": {"program": "VASP, shifted towards our DFT code", "charge": 0, "energy_eV": -0.33}, "agreement": {"on_the_sign": "they agree", "spread_eV": 0.28, "spread_as_percent_of_the_mean_size": 60}}, "explaining_quantities": {"about": "These are for the first supercell, and the charges that came out stable, except those whose energy is only an estimate. Each functional relaxes from the last one's structure, and stops once it's predicted to gain under 8 meV more (16 in r²SCAN, after its first step), so distances may be a few hundredths of an Å off its own minimum, or still the last one's. One k-point can split bonds that should be equal, by as much as 6% for a soft centre in a narrow gap, and so a splitting of that size doesn't show a real distortion. A guest's move off its site may be false too. Orbitals are Kohn–Sham ones at the supercell's one k-point, which misses the band edges, and count from that functional's own valence-band top with no correction for the cell's charge, so they aren't transition levels. The nearest atoms needn't all be bonded.", "host_band_edges_on_r²SCAN+rVV10's_structure_with_the_mean_potentials_aligned": {"r²SCAN+rVV10": {"valence_band_top_eV": 0.0, "conduction_band_bottom_eV": 0.26}, "HSE06": {"valence_band_top_eV": -0.16, "conduction_band_bottom_eV": 0.27}}, "host_static_permittivity_in_r²SCAN_principal_values": [32.1, 232.4, 232.4], "r²SCAN+rVV10": {"moments_and_shares": "within VASP's atomic spheres", "nearest_atoms_of_the_replaced_atom_Å": {"Te": [2.98, 3.01, 3.02, 3.16, 3.17, 3.17]}, "by_charge": {"0": {"no_atom_moved_in_this_functional": true, "nearest_atoms_Å": {"Te": [2.96, 2.96, 2.98, 3.11, 3.14, 3.15]}, "guest_off_its_site_Å": 0.04, "largest_move_of_a_host_atom_Å": 0.09, "the_cell's_moment_μB": 0, "highest_filled_orbital": {"eV": -0.33, "percent_on_the_guest": 1}, "lowest_empty_orbital": {"eV": 0.22, "percent_on_the_guest": 19}}}}, "HSE06": {"moments_and_shares": "Hirshfeld's and Voronoi's, in our DFT code", "nearest_atoms_of_the_replaced_atom_Å": {"Te": [2.97, 3.0, 3.0, 3.15, 3.16, 3.16]}, "by_charge": {"0": {"is_settled": false, "nearest_atoms_Å": {"Te": [2.94, 2.94, 2.96, 3.09, 3.12, 3.12]}, "guest_off_its_site_Å": 0.03, "largest_move_of_a_host_atom_Å": 0.09, "the_cell's_moment_μB": 0, "highest_filled_orbital": {"eV": -0.31, "percent_on_the_guest": 1}, "lowest_empty_orbital": {"eV": 0.53, "percent_on_the_guest": 12}}, "-2": {"is_settled": false, "nearest_atoms_Å": {"Te": [3.07, 3.08, 3.09, 3.17, 3.18, 3.2]}, "guest_off_its_site_Å": 0.05, "largest_move_of_a_host_atom_Å": 0.12, "the_cell's_moment_μB": 0, "highest_filled_orbital": {"eV": 0.16, "percent_on_the_guest": 16}, "lowest_empty_orbital": {"eV": 0.68, "percent_on_the_guest": 2}}}}, "DD-RSH-CAM": {"moments_and_shares": "Hirshfeld's and Voronoi's, in our DFT code", "nearest_atoms_of_the_replaced_atom_Å": {"Te": [2.97, 3.0, 3.01, 3.16, 3.17, 3.17]}, "by_charge": {"0": {"nearest_atoms_Å": {"Te": [2.96, 2.96, 2.98, 3.11, 3.13, 3.14]}, "guest_off_its_site_Å": 0.03, "largest_move_of_a_host_atom_Å": 0.07, "the_cell's_moment_μB": 0, "highest_filled_orbital": {"eV": -0.32, "percent_on_the_guest": 1}, "lowest_empty_orbital": {"eV": 0.34, "percent_on_the_guest": 12}}}}}, "structure": {"host": {"relaxed_in": "r²SCAN+rVV10", "relaxed_by": "our DFT code", "cell": {"a": 4.286, "c": 30.922}, "sites": [["Sb", "6c", 0, 0, 0.3973], ["Te", "3a", 0, 0, 0], ["Te", "6c", 0, 0, 0.2145]], "starting_structure": "a measured one from the Crystallography Open Database"}, "defect_in_r²SCAN+rVV10": {"supercell_vectors_Å": [[10.716, -3.712, 0.0], [-4.286, 2.475, -10.307], [0.0, 14.849, 0.0]], "the_16_nearest_atoms_from_the_guest_by_charge_Å": {"0": [["Te", 2.12, -1.19, 1.69], ["Te", -0.02, 2.46, 1.65], ["Te", -2.16, -1.21, 1.67], ["Te", 0.02, -2.41, -1.98], ["Te", -2.11, 1.26, -1.96], ["Te", 2.13, 1.26, -1.95], ["Sb", -2.12, -3.68, -0.01], ["Sb", -4.26, 0.02, -0.01], ["Sb", 4.28, 0.03, 0.06], ["Sb", 2.16, -3.7, -0.01], ["Sb", 2.14, 3.74, 0.04], ["Sb", -2.13, 3.74, 0.02], ["Sb", 2.17, -1.17, -3.94], ["Sb", -2.11, -1.2, -3.98], ["Sb", 0.03, 2.51, -3.93], ["Te", -0.01, -4.91, 1.71]]}}}, "notes": {"on all the methods": ["Charges from 0 to −2 were calculated, in a supercell of 50 atoms whose images lie 11.3 Å apart. There, at one mean-value k-point, away from Γ, VASP relaxed 27 defect structures with PBEsol, and then, with r²SCAN+rVV10, the best at each charge that the defect held. A relaxation stops, often at its first step in the second functional, once it is predicted to gain under 4 meV more in the first or 8 meV in the second (16 after its first step), and that gain is counted. One that runs out of steps may have up to 50 meV left. The size correction (after Kumagai and Oba) uses a static permittivity of 32 to over 200 by axis. Across a direct gap of only 0.29 eV that permittivity may be too large, and so the correction too small. It may also be unconverged. Of the structures in PBEsol, 12 began from random distortions, at charges of 0, −1 and −2. Where PBEsol left other forms near the best there, the lowest few were relaxed in r²SCAN+rVV10 too. That stage found no clearly lower state that is counted.", "No run was made at a positive charge, since the search stops where PBEsol shows no level of the defect's own for more holes, so such a state isn't ruled out. No sure result came of the search for a distortion that traps a hole at a charge of −2, so a lower state at a charge of −1 may have been missed.", "Only the nearest neighbours are listed, so longer bonds may be left out.", "Every value leaves out spin–orbit coupling, which in r²SCAN+rVV10 narrows the host's gap by 0.16 eV (59%).", "The host was relaxed with its symmetry kept. On a coarser k-mesh that both codes took, VASP's gap with the supercell's PAW files differs from our DFT code's in HSE06 by −0.080 eV (−18.4%), and in DD-RSH-CAM by −0.078 eV (−27.9%). The conduction-band bottom is set by our DFT code's gap, so depths below it from VASP's cells would change by as much against VASP's own.", "DD-RSH-CAM's share of exact exchange comes from the electronic permittivity in r²SCAN, and wasn't made self-consistent. Fitted to the screening in the random-phase approximation on r²SCAN's bands, its inverse range is 1.18 Å⁻¹.", "Spin–orbit coupling closes the host's gap in r²SCAN, or nearly does, and may invert its bands, so that gap's change may understate how far the edges move.", "The search can still miss a lower structure. In 91 settled defects of a random sample, twelve further random starting structures at each charge that they held lowered the least energy at some Fermi level by over 0.1 eV in 11, in r²SCAN's first supercell. The median of those falls was 0.4 eV (17% of the gap), and the largest 1.9 eV. Counting unstable charges too, 27 of 424 states fell by over 0.1 eV. This record's values include no such further random structures.", "To scale any error here, 0.1 eV is 23% of this crystal's gap in HSE06. The tests and other runs of ours that the methods' notes cite mostly used earlier builds of the programs."], "on r²SCAN+rVV10": ["Aligned by the mean electrostatic potential, HSE06's valence-band top lies 0.16 eV below r²SCAN+rVV10's, and its conduction-band bottom 0.02 eV above r²SCAN+rVV10's, whose gap is 0.26 eV with the supercell's settings. Unless it is said below, a deep level stays put while those edges move, so its depth changes by that edge's shift.", "With r²SCAN+rVV10, VASP also relaxed the states that are stable or nearly so in a larger supercell, of 95 atoms whose images lie 14.9 Å apart, and corrected them likewise. That changed their energies by +0.03 eV at 0. In that cell they and the perfect crystal were last relaxed with four k-points in place of one, which by itself changed their energies by up to 0.05 eV. The results include those changes, while the structures are the first cell's. Any other charge takes the change of the nearest one that was repeated. Counting from the valence-band top, the first cell alone gave no level in the gap.", "The defect is neutral at every Fermi level, with no level in the gap.", "At a charge of 0, it has 6 Te at 2.96 to 3.15 Å, where Sb had 6 Te at 3.00 to 3.17 Å.", "These further numbers aren't settled. A state at a charge of −2 isn't counted, since a carrier is too loosely held for this method to be trusted on its energy. If it is counted, then by r²SCAN+rVV10's own states, at 0, −1 and −2, (0/−2) lies 0.10 eV below the conduction-band bottom. A carrier in a wide orbital is counted from its band edge there, and moves with it from r²SCAN to HSE06. The energy of so spread an electron depends on the cell. At its one k-point, the perfect crystal's lowest empty level lies 0.10 eV above the conduction-band bottom.", "The chemical potentials rest on energies at 0 K in r²SCAN+rVV10, by our DFT code, of the elements, the host and any competing phases, each relaxed within its symmetry and searched for lower magnetic states in small cells. Those phases were picked from lists of known and predicted crystals by earlier calculations and learned potentials' estimates, so one may have been missed. Unmeasured cells that seem to be only the host with a little of the guest weren't counted.", "The formation energy depends only on the difference between the two chemical potentials, and other pairs may give the same."], "on HSE06": ["Our DFT code then relaxed the perfect cell and three of the defect's structures in HSE06, on the same lattice but without dispersion forces. The perfect cell's atoms moved by up to 0.03 Å, which gained 0.04 eV, and the defect's structures were given the same moves beforehand. The valence-band top and the gap of 0.47 eV are HSE06's by our DFT code for the crystal's own cell, whose atoms were relaxed likewise, but on a k-mesh and with its symmetry kept. That widened the gap by 0.04 eV.", "At each structure's end our DFT code searched for a lower electronic state, with the net spin free. The atoms were held in that search, so it can miss a state that is lower only once they have moved. For the states that count it found none more than 0.03 eV lower.", "With r²SCAN+rVV10, VASP also relaxed the states that are stable or nearly so in a larger supercell, of 95 atoms whose images lie 14.9 Å apart, and corrected them likewise. That changed their energies by +0.03 eV at 0. In that cell they and the perfect crystal were last relaxed with four k-points in place of one, which by itself changed their energies by up to 0.05 eV. HSE06 wasn't run in that cell, and its energies at those charges are given the same changes. Any other charge takes the change of the nearest one that was repeated.", "As the Fermi level rises through the gap, the defect's charge seems to go from 0 to −2. (0/−2) isn't settled: at a charge of −1, no sure result came of the search for a distortion that traps its hole. Whatever that state's energy, the charges 0 and −2 cross 0.33 eV above the valence-band top and 0.14 eV below the conduction-band bottom. The charge of 0 may not be stable at all, since the state at a charge of −1 may lie lower. No positive state was found to be stable in the gap.", "Counting from the valence-band top, the study from r²SCAN+rVV10's energies, in HSE06's gap of 0.43 eV on r²SCAN's structure, has no level in the gap.", "At a charge of −2, it has 6 Te at 3.07 to 3.20 Å, where Sb had 6 Te at 2.99 to 3.16 Å. At a charge of 0, it has 6 Te at 2.94 to 3.12 Å, where Sb had 6 Te at 2.99 to 3.16 Å.", "The defect's own relaxation in HSE06 gained 0.01 eV at 0 and 0.02 eV at −2.", "These further numbers aren't settled. A state at a charge of −1 isn't counted, since a carrier is held only weakly or loosely, and a distortion that wasn't calculated might trap it. If it is counted, then by HSE06's own states, at 0, −1 and −2, the metastable (−1/−2) lies 0.16 eV below the conduction-band bottom, and the uncounted state at a charge of −1 misses being stable by 0.02 eV. The energy of so spread an electron depends on the cell. At its one k-point, the perfect crystal's lowest empty level lies 0.14 eV above the conduction-band bottom, and the electron gains up to 0.08 eV by exchange with itself."], "on DD-RSH-CAM": ["Our DFT code then relaxed the perfect cell and three of the defect's structures in DD-RSH-CAM, on the same lattice but without dispersion forces. The perfect cell's atoms moved by up to 0.01 Å, which gained 0.00 eV, and the defect's structures were given the same moves beforehand. The valence-band top and the gap of 0.28 eV are DD-RSH-CAM's by our DFT code for the crystal's own cell, whose atoms were relaxed likewise, but on a k-mesh and with its symmetry kept. That hardly changed the gap. DD-RSH-CAM's share of exact exchange falls from 100% at short range to 3% at long range, which is the inverse of the crystal's electronic permittivity, and is half way between at 0.4 Å.", "At each structure's end our DFT code searched for a lower electronic state, with the net spin free. The atoms were held in that search, so it can miss a state that is lower only once they have moved. For the states that count it found none more than 0.03 eV lower.", "With r²SCAN+rVV10, VASP also relaxed the states that are stable or nearly so in a larger supercell, of 95 atoms whose images lie 14.9 Å apart, and corrected them likewise. That changed their energies by +0.03 eV at 0. In that cell they and the perfect crystal were last relaxed with four k-points in place of one, which by itself changed their energies by up to 0.05 eV. DD-RSH-CAM wasn't run in that cell, and its energies at those charges are given the same changes. Any other charge takes the change of the nearest one that was repeated.", "The defect is neutral at every Fermi level, with no level found in the gap. No positive state was found to be stable in the gap. No negative state was found to be stable in the gap.", "Counting from the valence-band top, the study from r²SCAN+rVV10's energies, in HSE06's gap of 0.4 eV, has no level in the gap.", "At a charge of 0, it has 6 Te at 2.96 to 3.14 Å, where Sb had 6 Te at 2.99 to 3.17 Å.", "The defect's own relaxation in DD-RSH-CAM gained 0.00 eV at 0.", "These further numbers aren't settled. States at a charge of −1 and −2 aren't counted, since a carrier is held only weakly or loosely, and a distortion that wasn't calculated might trap it. If they are counted, then by DD-RSH-CAM's own states, at 0, −1 and −2, (0/−2) lies 0.07 eV below the conduction-band bottom, and the uncounted state at a charge of −1 misses being stable by 0.02 eV. The energy of so spread an electron depends on the cell. At its one k-point, the perfect crystal's lowest empty level lies 0.15 eV above the conduction-band bottom, and the electron gains up to 0.05 eV by exchange with itself."]}, "run_times": ["HSE06 single point, with a search for lower states, in our DFT code (50 atoms): 193 s on 8 vCPUs (AMD EPYC).", "HSE06 relaxation, with a search for lower states, in our DFT code, 4 runs (50 atoms): 161 to 919 s each on 8 vCPUs (AMD EPYC, Intel Xeon).", "HSE06 band edges of the host in our DFT code (5 atoms): 8 s on 16 vCPUs (AMD EPYC).", "HSE06 relaxation of the host's own cell in our DFT code (5 atoms): 22 s on 8 vCPUs (Intel Xeon).", "HSE06 band edges of the host in our DFT code (5 atoms): 18 s on 8 vCPUs (Intel Xeon).", "DD-RSH-CAM single point, with a search for lower states, in our DFT code (50 atoms): 222 s on 8 vCPUs (AMD EPYC).", "DD-RSH-CAM relaxation, with a search for lower states, in our DFT code, 4 runs (50 atoms): 157 to 805 s each on 8 vCPUs (AMD EPYC, Intel Xeon).", "DD-RSH-CAM band edges of the host in our DFT code (5 atoms): 7 s on 16 vCPUs (AMD EPYC).", "DD-RSH-CAM relaxation of the host's own cell in our DFT code (5 atoms): 43 s on 8 vCPUs (Intel Xeon).", "DD-RSH-CAM band edges of the host in our DFT code (5 atoms): 16 s on 8 vCPUs (AMD EPYC).", "HSE06 single point of a reference in our DFT code, 2 runs (1 to 2 atoms): 15 to 18 s each on 8 vCPUs (AMD EPYC).", "r²SCAN+rVV10 single point, with a search for lower states, in our DFT code, 2 runs (50 atoms): 55 to 112 s each on 8 vCPUs (AMD EPYC, Intel Xeon).", "r²SCAN+rVV10 single point of a reference in our DFT code, 2 runs (1 to 2 atoms): 3 to 5 s each on 8 vCPUs (AMD EPYC, Intel Xeon)."]}